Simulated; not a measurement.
{"formula": "Ag2CuMnO4", "space_group": "P2/m", "property": "Bader charges", "method": {"name": "r²SCAN+U (U = 3 eV on Cu and 1.7 eV on Mn), with Bader's analysis of the density", "program": "our DFT code", "known_error": "In our tests on over 100 crystals, our DFT code's and VASP's mean charges of an element differed by 0.01 e in the median, and by about 0.3 e at most, in perchlorates, where our DFT code's match a calculation with all the electrons."}, "notes": ["A Bader charge is not an oxidation state: in a salt it's usually smaller, and in an alloy it also counts how the atoms share the space.", "Our own script averages the atoms' charges, and gives any maximum of the density on a bond between two like atoms of a non-metal or metalloid to those atoms.", "The remaining notes are on the crystal's structure and ground state.", "In our tests on ten oxides and oxychlorides of divalent Cu, the gap in r²SCAN with a U missed measured ones by 0.4 eV on average, and was from 1.0 too narrow to 0.4 too wide.", "r²SCAN+U can choose the wrong magnetic order, or give one to a crystal that really has none.", "Where Cu is beyond divalent, the gap and the moments can be false: r²SCAN with a U gave both to LaCuO₃, whose films are paramagnetic metals (Wang et al., arXiv:2504.07369, 2025)."], "caution": "The crystal's structure or ground state is in some doubt; see the notes after the results.", "values": {"mean_charges_e": {"Ag": 0.54, "Cu": 1.26, "Mn": 1.99, "O": -1.08}, "mean_basin_volumes_Å3": {"Ag": 17.6, "Cu": 8.6, "Mn": 6.9, "O": 11.0}}, "structure": {"cell": {"a": 5.126, "b": 2.988, "c": 6.476, "beta": 106.74}, "sites": [["Ag", "1a", 0, 0, 0], ["Ag", "1e", 0.5, 0.5, 0], ["Cu", "1f", 0, 0.5, 0.5], ["Mn", "1g", 0.5, 0, 0.5], ["O", "2m", 0.139, 0, 0.3284], ["O", "2n", 0.3942, 0.5, 0.6549]], "relaxed_in": "r²SCAN+U (U = 3 eV on Cu and 1.7 eV on Mn)", "starting_structure": "a calculated one from the Materials Project"}, "ground_state": {"method": "r²SCAN+U", "program": "our DFT code", "energy_above_hull_meV_per_atom": 51, "magnetic_order": "antiferromagnetic"}, "notes_on_the_results": {"notes": ["The remaining notes are on the crystal's structure and ground state.", "Started from a learned potential's guess instead, DFT relaxes the crystal into another form, with space group P2/m and 11.99 Å³ per atom, which is 47 meV per atom lower.", "The crystal lies 51 meV per atom above another structure of this formula, one from our own calculations in space group C2/m."]}, "run_times": {"this_property": ["Our DFT code, r²SCAN+U single point with Bader charges (16 atoms, 480 k-points, spin-polarised): 39 s on 16 vCPUs (AMD EPYC)."]}}